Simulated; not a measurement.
{"formula": "Pd2InAl", "space_group": "P2_1", "property": "plasma frequency and Fermi velocity", "method": {"name": "r²SCAN", "program": "The DFT code and BoltzTraP2 26.3.1", "known_error": "In our tests on 28 metals, its plasma frequencies missed the measured ones by 13% in the median and were mostly too high, most of all in the magnets Fe and FeSn, at 1.7 and 2.6 times the measured."}, "notes": ["BoltzTraP2 interpolated the bands from 1148 irreducible k-points. The sums over the Fermi surface are at 300 K, without spin–orbit coupling. The plasma frequency is Drude's, unscreened. All electrons are taken to have one mean free path λ, which isn't calculated. Correlations that make electrons heavier are left out."], "caution": "The crystal's structure or ground state is in some doubt; see the notes after the results.", "values": {"plasma_frequency_eV": 4.73, "rms_fermi_velocity_1e5_m_per_s": 6.89, "resistivity_times_mean_free_path_1e-16_ohm_m2": 16.0, "lowest_plasma_frequency_eV": 4.63, "highest_plasma_frequency_eV": 4.78, "resistivity_times_mean_free_path_along_best_axis_1e-16_ohm_m2": 15.7, "resistivity_times_mean_free_path_along_worst_axis_1e-16_ohm_m2": 16.7}, "structure": {"cell": {"a": 5.047, "b": 5.063, "c": 5.076, "beta": 91.92}, "sites": [["Pd", "2a", 0.1354, 0, 0.3783], ["Pd", "2a", 0.3443, 0.7158, 0.9078], ["In", "2a", 0.3435, 0.5055, 0.4076], ["Al", "2a", 0.1566, 0.1965, 0.9119]], "relaxed_in": "r²SCAN", "starting_structure": "a calculated one from the Open Quantum Materials Database"}, "ground_state": {"method": "r²SCAN", "program": "dft", "energy_above_hull_meV_per_atom": 55, "magnetic_order": "none"}, "notes_on_the_results": {"notes": ["The plasma frequency is 4.78 eV at 2° from the normal to the bc plane, 4.77 along b and 4.63 at 2° from c, with a root mean square of 4.73. On their own k-mesh, these sums have 0.29 states per eV and atom at the Fermi level.", "The resistivity times λ is 16.7 × 10⁻¹⁶ Ω m² at 5° from c and 15.7 across that direction, with a harmonic mean of 16.0.", "The remaining notes are on the crystal's structure and ground state.", "Another structure of this formula, one from Alexandria in space group P4/mmm, lies 41 meV per atom below the crystal."]}, "run_times": {"this_property": ["r²SCAN single point with band energies, 5 runs (8 atoms, 360 k-points): from 12 s (bands at 172 k-points) to 22 s (bands at 1,148 k-points) on 16 vCPUs (AMD EPYC), summing to 85 s.", "BoltzTraP2, band interpolation and Boltzmann transport, 3 runs (8 atoms, 4 bands): from 5 s (172 irreducible k-points) to 9 s (1,148 irreducible k-points) on 4 vCPUs (AMD EPYC), summing to 19 s.", "Together these used 24 vCPU-minutes."]}}